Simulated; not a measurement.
{"formula": "Ta2Co2Rh", "space_group": "P4/mbm", "property": "plasma frequency and Fermi velocity", "method": {"name": "r²SCAN", "program": "The DFT code and BoltzTraP2 26.3.1", "known_error": "In our tests on 28 metals, its plasma frequencies missed the measured ones by 13% in the median and were mostly too high, most of all in the magnets Fe and FeSn, at 1.7 and 2.6 times the measured."}, "notes": ["BoltzTraP2 interpolated the bands from 4400 irreducible k-points. The sums over the Fermi surface are at 300 K, without spin–orbit coupling. The plasma frequency is Drude's, unscreened. All electrons are taken to have one mean free path λ, which isn't calculated. Correlations that make electrons heavier are left out.", "These are the figures of the magnetic order that is given, and can change much with that order.", "The remaining notes are on the crystal's structure and ground state.", "r²SCAN puts the magnetic metals Cr, Fe and Co too low in energy beside many of their compounds, so one that has been made can seem unstable, most of all where that element is among its competing phases.", "r²SCAN can give a metal moments that are too large, or that the real one lacks, and can choose the wrong order."], "structure": {"cell": {"a": 6.826, "c": 2.979}, "sites": [["Ta", "4g", 0.1737, 0.6737, 0], ["Co", "4h", 0.373, 0.873, 0.5], ["Rh", "2b", 0, 0, 0.5]], "relaxed_in": "r²SCAN", "starting_structure": "a calculated one from the Alexandria database"}, "values": {"plasma_frequency_eV": 3.41, "rms_fermi_velocity_1e5_m_per_s": 2.95, "resistivity_times_mean_free_path_1e-16_ohm_m2": 13.8, "lowest_plasma_frequency_eV": 2.92, "highest_plasma_frequency_eV": 4.21, "resistivity_times_mean_free_path_along_best_axis_1e-16_ohm_m2": 9.97, "resistivity_times_mean_free_path_along_worst_axis_1e-16_ohm_m2": 17.0}, "ground_state": {"method": "r²SCAN", "program": "dft", "energy_above_hull_meV_per_atom": 65, "magnetic_order": "antiferromagnetic"}, "notes_on_the_results": {"notes": ["The plasma frequency is 2.92 eV in the ab plane and 4.21 along c, with a root mean square of 3.41. On their own k-mesh, these sums have 0.71 states per eV and atom at the Fermi level.", "The resistivity times λ is 17.0 × 10⁻¹⁶ Ω m² in the ab plane and 9.97 along c, with a harmonic mean of 13.8."]}, "run_times": {"this_property": ["r²SCAN single point with band energies, 21 runs (10 atoms, 600 k-points, spin-polarised): from 23 s (bands at 99 k-points) to 40 s (bands at 320 k-points) on 16 vCPUs (AMD EPYC), summing to 11 min.", "BoltzTraP2, band interpolation and Boltzmann transport, 4 runs (10 atoms, 16 bands): from 5 s (99 irreducible k-points) to 23 s (1,695 irreducible k-points) on 4 vCPUs (AMD EPYC), summing to 42 s.", "BoltzTraP2, band interpolation and Boltzmann transport (10 atoms, 16 bands, 4,400 irreducible k-points): 63 s on 32 vCPUs (AMD EPYC).", "Together these used 3.6 vCPU-hours."]}}